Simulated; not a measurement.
{"formula": "LiGaTe2", "space_group": "I-42d", "property": "Pockels effect", "method": {"name": "r²SCAN perturbation theory for χ⁽²⁾, the Raman tensors and the Born charges, and r²SCAN+rVV10 finite displacements for the vibrations at Γ, in a clamped cell at 0 K and at low optical frequency", "program": "The DFT code, with our own scripts for combining those by Veithen, Gonze and Ghosez's formula", "known_error": "In our tests on ten bulk crystals with gaps over 1.5 eV in r²SCAN, a main entry was typically 16% from the measured one and 0.6 to 1.3 times it, but three or four times off against films of AlN and GaN, and other entries were rougher."}, "notes": ["r is in Voigt's notation, with x, y and z along a, b and c. Symmetry gives the entries that aren't listed, and all change sign in the inverted crystal.", "Each largest value is over all polarisations of the light and directions of the field. The field's sense, which isn't given, is the one that makes r positive, and its parts' signs follow that.", "A field E changes the refractive index n by −n³rE/2.", "The values leave out spin–orbit coupling.", "The remaining notes are on the crystal's structure and ground state.", "The gap in r²SCAN+rVV10 is typically 20 to 30% too narrow, by our tests.", "With spin–orbit coupling a gap in r²SCAN+rVV10 is usually too narrow, so it needn't be nearer the real one than the gap without."], "structure": {"cell": {"a": 6.335, "c": 11.754}, "sites": [["Li", "4a", 0, 0, 0], ["Ga", "4b", 0, 0, 0.5], ["Te", "8d", 0.2654, 0.25, 0.125]], "relaxed_in": "r²SCAN+rVV10", "starting_structure": "a calculated one from the Materials Project"}, "values": {"largest_r_pm_per_V": 5.19, "largest_n3r_pm_per_V": 89.0, "largest_n3r_over_the_permittivity_along_the_field_pm_per_V": 9.95, "of_the_largest_r": {"light_polarised": "at θ = 57° from z and φ = 45° from x", "field": "at θ = 51° from z and φ = 45° from x", "electrons_part_pm_per_V": 5.05, "ions_part_pm_per_V": 0.13, "clamped_permittivity_along_the_field": 9.07, "vibrations_that_give_most": [{"frequency_cm-1": 76, "part_pm_per_V": 0.55, "kinetic_energy": "74% on Te and 22% on Ga"}, {"frequency_cm-1": 194, "part_pm_per_V": -0.38, "kinetic_energy": "57% on Ga and 43% on Te"}, {"frequency_cm-1": 77, "part_pm_per_V": 0.37, "kinetic_energy": "68% on Te and 31% on Ga"}]}, "of_the_largest_n3r_over_the_permittivity": {"light_polarised": "at θ = 51° from z and φ = 45° from x", "field": "at θ = 62° from z and φ = 45° from x", "refractive_index": 2.586, "r_pm_per_V": 5.11, "electrons_part_pm_per_V": 4.97, "ions_part_pm_per_V": 0.14, "clamped_permittivity_along_the_field": 8.88, "vibrations_that_give_most": [{"frequency_cm-1": 77, "part_pm_per_V": 0.46, "kinetic_energy": "68% on Te and 31% on Ga"}, {"frequency_cm-1": 324, "part_pm_per_V": -0.41, "kinetic_energy": "96% on Li"}]}, "r_pm_per_V": {"r63": -4.69, "r41": -4.38}, "electrons_parts_pm_per_V": {"r63": -4.6, "r41": -4.25}, "ions_parts_pm_per_V": {"r63": -0.1, "r41": -0.13}, "refractive_indices_for_light_polarised": {"across c": 2.547, "along c": 2.648}}, "ground_state": {"method": "r²SCAN+rVV10", "program": "dft", "energy_above_hull_meV_per_atom": 0, "magnetic_order": "none"}, "notes_on_the_results": {"notes": ["The electrons' response keeps r²SCAN's own gap, which is about 2.1 eV on its k-mesh, though a mesh can miss the band edges. The cell is clamped, as above its acoustic resonances, so the part that a piezoelectric strain adds is left out.", "The product n³r is largest for about the same light and field as r."]}, "run_times": {"this_property": ["r²SCAN DFPT Raman tensors and χ⁽²⁾ with their ground state (8 atoms, 4×4×4 k-mesh, 6×6×6 k-mesh for the density and further k-points of its own for the field's response): 53 s on 16 vCPUs (AMD EPYC).", "r²SCAN+rVV10 finite-difference Γ-point phonons with their ground state (8 atoms, 75 k-points): 34 s on 16 vCPUs (AMD EPYC).", "r²SCAN DFPT permittivity and Born charges with their ground state (8 atoms, 75 k-points, further k-points of its own for the field's response): 29 s on 4 vCPUs (Intel Xeon 6975P-C).", "Together these used 25 vCPU-minutes."]}}